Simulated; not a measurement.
{"formula": "Ge2SeS", "space_group": "R3m", "property": "orbital make-up of the electronic states", "method": {"name": "r²SCAN+rVV10, with Löwdin's projections of the states", "program": "our DFT code", "known_error": "In our tests on 61 crystals, our DFT code and VASP agreed within 0.05 eV on a centre and 1 point on a share nine times in ten, but another choice of orbitals often changes a share by 10 to 60% of itself, and typically moves a centre by 0.1 eV, or by 0.3 for an early metal's d and 0.7 for a metal's p."}, "notes": ["Our DFT code projects the states on free atoms' orbitals, made orthogonal by Löwdin's method, and our own script averages over energy, so counts and shares are approximate.", "A shell's centre is the mean energy of the middle 80% of its filled states, over all its element's atoms, and its marks are the means around their 10% and 90% points. Its count includes its share of the bonds, so a formally empty shell has one too.", "Energies are from the valence-band top, and states are counted down to −17 eV. A shell may have gaps between its marks, so its centre is a mean and needn't be a level. Weight in a distant band can pull a mark far out, and the centre too.", "The shares of the highest filled and the lowest empty state are means over any states that are degenerate with them. Those within 0.3 eV can differ, since a flatter band nearby can outweigh that state.", "The rest of the states lies in shells that aren't named, such as most elements' outer s, or in no orbital, as between the atoms.", "These states are calculated without spin–orbit coupling, which would split Se 4p."], "caution": "The crystal's structure or ground state is in some doubt; see the notes after the results.", "structure": {"cell": {"a": 3.591, "c": 26.787}, "sites": [["Ge", "3a", 0, 0, 0], ["Ge", "3a", 0, 0, 0.164], ["Se", "3a", 0, 0, 0.5513], ["S", "3a", 0, 0, 0.3819]], "relaxed_in": "r²SCAN+rVV10", "starting_structure": "a calculated one from the Alexandria database"}, "values": {"filled_shells": {"Ge 4s": {"electrons_per_atom": 1.8, "centre_eV": -7.41, "lower_mark_eV": -12.2, "upper_mark_eV": -1.9}, "Ge 4p": {"electrons_per_atom": 2.0, "centre_eV": null, "lower_mark_eV": null, "upper_mark_eV": -1.8}, "Se 4p": {"electrons_per_atom": 4.2, "centre_eV": -3.88, "lower_mark_eV": -7.9, "upper_mark_eV": -1.7}, "S 3p": {"electrons_per_atom": 4.4, "centre_eV": -4.18, "lower_mark_eV": -8.0, "upper_mark_eV": -1.9}}, "shares_within_0.3_eV_of_the_valence_band_top_percent": {"S 3p": 34, "Se 4p": 27, "Ge 4s": 26, "Ge 4p": 11, "the rest": 3}, "shares_within_0.3_eV_of_the_conduction_band_bottom_percent": {"Ge 4p": 61, "S 3p": 11, "Se 4p": 10, "Ge 4s": 4, "the rest": 14}, "shares_of_the_highest_filled_state_percent": {"S 3p": 36, "Ge 4s": 29, "Se 4p": 27, "Ge 4p": 5, "the rest": 2}, "shares_of_the_lowest_empty_state_percent": {"Ge 4p": 63, "Se 4p": 10, "S 3p": 9, "Ge 4s": 4, "the rest": 14}}, "ground_state": {"method": "r²SCAN+rVV10", "program": "our DFT code", "energy_above_hull_meV_per_atom": 96, "magnetic_order": "none"}, "notes_on_the_results": {"notes": ["Part of Ge 4p lies far down, among the s bands, which pull its lower mark down to −13.2 eV, and can pull its centre too, which comes out at −4.60 eV, so neither is given as a value.", "The remaining notes are on the crystal's structure and ground state.", "Another structure of this formula, one from the Materials Project in space group Pmc2_1, lies 65 meV per atom below the crystal.", "In r²SCAN+rVV10, a gap as narrow as this crystal's is often half the real one, or less."]}, "run_times": {"this_property": ["Our DFT code, r²SCAN+rVV10 single point with density of states (4 atoms, 10×10×10 k-mesh, 18×18×18 k-mesh for the density of states): 21 s on 16 vCPUs (AMD EPYC)."]}}